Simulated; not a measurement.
{"formula": "Nb3AuGa", "space_group": "P2_13", "property": "Mössbauer parameters", "of": {"nucleus": "197Au"}, "method": {"name": "r²SCAN", "program": "dft", "known_error": "Those of linear gold(I) were 11 to 38% too small, and those of square-planar gold(III) up to 1.9 mm/s off, most of all where the measured one is near zero."}, "notes": ["Spin–orbit coupling is left out, which can move the gradients at and beside Au. In our tests it moved some heavy elements' by next to nothing, and Bi's in Bi₂Se₃ by over half.", "The line was fitted to shifts from −1.47 to +2.45 mm/s, so one outside that range may be further off."], "values": {"sites": {"Au": {"isomer_shift_mm_per_s": null, "quadrupole_splitting_mm_per_s": -1.59, "Vzz_1e21_V_per_m2": -14.9, "asymmetry": 0, "Vzz_axis": "along ⟨111⟩"}}}, "structure": {"cell": {"a": 6.988}, "sites": [["Nb", "12b", 0.0436, 0.1324, 0.7972], ["Au", "4a", 0.5648, 0.5648, 0.5648], ["Ga", "4a", 0.1861, 0.1861, 0.1861]], "relaxed_in": "r²SCAN", "starting_structure": "a calculated one from the Open Quantum Materials Database"}, "ground_state": {"method": "r²SCAN", "program": "dft", "energy_above_hull_meV_per_atom": 88, "magnetic_order": "none"}, "notes_on_the_results": {"notes": ["The parameters are for atoms at rest. Velocities are for the γ ray of 77.3 keV. The splitting has the sign of eQVzz, for the ground level's tabulated quadrupole moment Q of +547 mb (Stone, IAEA, INDC(NDS)-0833, 2021).", "At Au the isomer shift comes out as +4.26 mm/s.", "By Löwdin's projections in the DFT code, Au's d orbitals hold 9.43 electrons, and dxy + dx²−y² − (dxz + dyz)/2 − dz² is −0.01, with z along the axis of Vzz. These counts move charge from anions to cations, so they compare only between sites with like neighbours, and to about 0.03 electron. A positive imbalance makes Vzz more positive, but uneven p orbitals, which aren't counted, often outweigh it.", "The isomer shift is against a source in Pt, from the density at the nucleus by a straight line that is fitted to the measured shifts of 12 sites. It misses those by nearly a fifth of their range, so the shift isn't given as a value."]}, "run_times": {"this_property": ["r²SCAN single point with electric field gradients (20 atoms, 9×9×9 k-mesh): 2.6 min on 4 vCPUs (Intel Xeon).", "r²SCAN single point with electric field gradients on a coarser k-mesh as a check (20 atoms, 250 k-points): 1.9 min on 4 vCPUs (Intel Xeon).", "r²SCAN single point (20 atoms, 250 k-points): 73 s on 4 vCPUs (Intel Xeon).", "Together these used 23 vCPU-minutes."]}}